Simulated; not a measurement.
{"formula": "CsLiTl2Cl8", "space_group": "R32", "property": "refractive index and optical absorption", "method": {"name": "r²SCAN+rVV10 by independent particles, moved to HSE06's gap, without excitons, local fields, phonons or spin–orbit coupling", "program": "dft", "known_error": "In our tests on 54 crystals with direct gaps over 1.2 eV, it missed the refractive index measured below the gap by 3% on average, while Abbe numbers were about a quarter too high, and absorption near the edge was often only half the measured."}, "notes": ["If p, d or f levels of Tl form a band edge, spin–orbit coupling mixes them, which can brighten a weak or forbidden transition, though not one that parity forbids, and can shrink the spread between polarisations.", "The onsets share the error of HSE06's gap. In our tests on 150 semiconductors to which it gave 1 to 4 eV, HSE06 missed the measured gap by 0.3 eV on average, and was up to about 1 eV too narrow in ionic ones.", "Coordinates of k are in the reciprocal axes of the conventional cell.", "The remaining notes are on the crystal's structure and ground state.", "The gap of a halide in r²SCAN+rVV10 is typically 25 to 35% too narrow, by our tests."], "structure": {"cell": {"a": 6.424, "c": 28.936}, "sites": [["Cs", "3a", 0, 0, 0], ["Li", "3b", 0, 0, 0.5], ["Tl", "6c", 0, 0, 0.2476], ["Cl", "6c", 0, 0, 0.3325], ["Cl", "18f", 0.0011, 0.369, 0.2258]], "relaxed_in": "r²SCAN+rVV10", "starting_structure": "a calculated one from the Alexandria database"}, "values": {"refractive_index_at_long_wavelengths": 1.84, "electronic_permittivity": 3.4, "refractive_index_at_589_nm": 1.91, "refractive_index_at_589_nm_by_polarisation": {"across c": 1.93, "along c": 1.86}, "birefringence_at_long_wavelengths": 0.058, "birefringence_at_589_nm": 0.073, "abbe_number": 17, "onset_of_direct_absorption_at_1_per_μm_eV": 3.61, "onset_above_band_gap_eV": 0.11, "onset_of_direct_absorption_at_10_per_μm_eV": 3.87, "direct_absorption_at_589_nm_per_μm": 0, "efficiency_of_an_ideal_solar_cell_0.5_μm_thick_by_direct_absorption_percent": 0.9}, "ground_state": {"method": "r²SCAN+rVV10", "program": "dft", "energy_above_hull_meV_per_atom": 65, "magnetic_order": "none"}, "notes_on_the_results": {"notes": ["Every transition is moved up by 0.92 eV, which makes the least direct gap 3.56 eV, as in HSE06. The band gap in HSE06 is 3.50 eV, and without phonons nothing is absorbed between the two.", "The transition across r²SCAN+rVV10's least direct gap, at a point near k = (0, 0, 0.25), is weak: its Kane energy 2|p|²/m is 0.29 eV, as a mean over polarisations (0.43 across c and 0.00 along c). That is summed over the 2 transitions within about 0.03 eV of the lowest. The first transition at that point whose mean Kane energy is 1 eV or more lies 0.09 eV higher.", "Some polarisation reaches 1 per μm at 3.60 eV, and at 3.84 eV all of them do, a spread of 0.24 eV. By axis, it is first reached at 3.60 eV across c and 3.84 eV along c.", "Up to 11 eV, the mean ε₂, smoothed by 0.1 eV, has peaks of 2.9 at 4.2 eV, 2.9 at 5.1 eV, 2.5 at 6.0 eV and 3.9 at 9.5 eV."]}, "run_times": {"this_property": ["HSE06 single point with band energies (12 atoms, 36 k-points, bands at 4 k-points): 35 s on 16 vCPUs (Intel Xeon).", "r²SCAN+rVV10 single point with independent-particle optics (12 atoms, 49 k-points, 109 bands, k·p interpolation between the k-points): 60 s on 4 vCPUs (Intel Xeon).", "r²SCAN+rVV10 single point with independent-particle optics (12 atoms, 49 k-points, 1 k-point for the optics, 27 empty bands): 71 s on 4 vCPUs (Intel Xeon).", "Together these used 18 vCPU-minutes."]}}